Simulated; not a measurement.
{"formula": "HgS", "space_group": "F-43m", "property": "point defect", "of": {"defect": "O on S's site"}, "method": {"name": "r²SCAN+rVV10 supercell at one k-point, searched from several starting structures in PBEsol, corrected for its size, and set against HSE06's band edges", "program": "VASP 6.6.1, with our DFT code for the band edges and the permittivity, and pydefect 0.10.1 for the correction", "known_error": "This sort of defect wasn't checked systematically, but donors' levels deeper than 0.1 eV were 0.4 eV from measured ones on average, and anion vacancies' 0.6 eV; formation energies were 0.5 eV off for Schottky and Frenkel pairs, nearly all in halides, and a like calculation of neutral oxygen vacancies was 0.8 eV off; those tests had no host whose gap r²SCAN closes."}, "notes": ["O₂ is taken as no richer than at 1000 K and 1 bar, and all else is at 0 K.", "The remaining notes are on the crystal's structure and ground state.", "A real form can lie above another if it is made at high pressure or temperature. DFT can also misrank two forms, as r²SCAN puts rutile above anatase, and hcp Co above bcc."], "caution": "Some of these results are doubtful; see the notes after them.", "values": {"host_band_gap_eV": 0.39, "stable_charges": [2, 0], "transition_levels": [{"charges": "+2/0", "above_valence_band_eV": 0.17, "below_conduction_band_eV": 0.22}], "formation_energy_with_fermi_level_at_valence_band_top_eV": {"+2": 1.14, "0": 1.48, "-1": 2.78}, "formation_energy_with_fermi_level_in_mid_gap_eV": 1.48, "growth_for_these_energies": {"favours_the_defect": "most", "chemical_potentials_from_elements_at_0_K_eV": {"O": -1.79, "S": -0.4}, "in_equilibrium_with": ["elemental Hg", "solid Hg₂SO₄ from the Materials Project"]}}, "structure": {"cell": {"a": 5.895}, "sites": [["Hg", "4a", 0, 0, 0], ["S", "4c", 0.25, 0.25, 0.25]], "relaxed_in": "r²SCAN+rVV10", "starting_structure": "a measured one from the Crystallography Open Database"}, "ground_state": {"method": "r²SCAN+rVV10", "program": "our DFT code", "energy_above_hull_meV_per_atom": 42, "magnetic_order": "none"}, "notes_on_the_results": {"notes": ["Charges from +2 to −2 were calculated, in a supercell of 54 atoms whose images lie 12.5 Å apart. There, at one mean-value k-point, away from Γ, VASP relaxed 16 defect structures with PBEsol, and then, with r²SCAN+rVV10, the best at each charge that the defect held. A relaxation stops, often at its first step in the second functional, once it is predicted to gain under 4 meV more in the first or 8 meV in the second, and that gain is counted. One that runs out of steps may have up to 50 meV left. The size correction (after Kumagai and Oba) uses a static permittivity of 18.9, from our DFT code's perturbation theory with r²SCAN. That functional gives this crystal next to no gap, so the permittivity is a rough one, from a coarse k-mesh that avoids the points of high symmetry, and with the response to a field in HSE06.", "Aligned by the mean electrostatic potential, HSE06's valence-band top lies 0.32 eV below r²SCAN+rVV10's, and its conduction-band bottom 0.07 eV above r²SCAN+rVV10's, whose gap is 0.00 eV with the supercell's settings. Since its bands meet or nearly do, r²SCAN+rVV10's edges needn't be the same states as HSE06's, so whatever rests on them is rough. Spin–orbit coupling is left out, and may narrow that gap by up to a few tenths of an eV. Unless it is said below, a deep level stays put while those edges move, so its depth changes by that edge's shift.", "The level (+2/0) takes more than one electron at once (negative U), and there the charge +1 lies 0.21 eV higher by a hydrogen-like estimate.", "At a charge of 0, it has 4 Hg at 2.29 to 2.37 Å, where S had 4 Hg at 2.55 Å. At a charge of +2, it has 1 S at 1.56 Å and 2 Hg at 2.67 to 2.74 Å, where S had 4 Hg at 2.55 Å (of which 2 Hg are now 3.25 to 4.50 Å away), and lies 1.6 Å off the site, and one S atom has moved 1.4 Å towards the defect's site.", "That near the valence-band top, and at so high a charge, (+2/0) may not lie in the gap at all, given the error of the correction for the cell's size.", "With the Fermi level at the valence-band top, the formation energy is 4.21 eV at a charge of −2. By these runs that charge is never stable, and in a larger cell the defect may not keep it.", "At a charge of −1, where it isn't stable, the last carriers may be the band's own, which only so small a cell holds near the defect. The level (+2/0) lies inside r²SCAN's own valence band, and would leave the gap if it moved with that edge to HSE06's. An electron that might trap itself beside it wasn't sought. Only the nearest neighbours are listed, so longer bonds may be left out.", "The remaining notes are on the crystal's structure and ground state.", "The crystal lies 42 meV per atom above another structure of this formula, a measured one (COD 9012082) in space group P3_221.", "The ground state's bands, in r²SCAN+rVV10, touch or overlap only slightly, and that functional can close a real gap."]}, "run_times": {"this_property": ["Our DFT code, r²SCAN single point, 2 runs (2 atoms): 3 s (6×6×6 k-mesh) and 6 s (16×16×16 k-mesh) on 4 vCPUs (AMD EPYC).", "Our DFT code, r²SCAN single point with band energies, 4 runs (2 atoms): from 3 s (1,024 k-points, bands at 2 k-points) to 8 s (1,024 k-points, bands at 413 k-points) on 4 vCPUs (AMD EPYC), summing to 21 s.", "Our DFT code, HSE06 single point (2 atoms, 7×7×7 k-mesh): 6 s on 16 vCPUs (AMD EPYC).", "Our DFT code, HSE06 single point with band energies, 2 runs (2 atoms, 7×7×7 k-mesh, bands at 2 k-points): 10 to 11 s each on 16 vCPUs (AMD EPYC).", "Our DFT code, r²SCAN DFPT permittivity and Born charges with their ground state, stopped by an error (2 atoms, 6×6×6 k-mesh): 4 s on 16 vCPUs (AMD EPYC).", "Our DFT code, HSE06 DFPT permittivity and Born charges with their ground state (2 atoms, 6×6×6 k-mesh): 3.8 min on 16 vCPUs (AMD EPYC).", "Our DFT code, r²SCAN DFPT Γ-point phonons with their ground state (2 atoms, 6×6×6 k-mesh): 19 s on 4 vCPUs (AMD EPYC).", "pydefect, finite-size charge corrections, 17 runs: 2 to 3 s each on 4 vCPUs (AMD EPYC), summing to 44 s.", "Its runs, timed or not, include those on the perfect crystal, and any on an element, but not those behind its hull of competing phases."]}}